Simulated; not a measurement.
{"formula": "Cs2CdThO4", "space_group": "P2/m", "property": "spin–orbit splittings at the band edges", "method": {"name": "r²SCAN with spin–orbit coupling", "program": "dft", "known_error": "In our tests on 11 semiconductors with no atom heavier than tellurium, r²SCAN's split-off energies were typically 5% under the measured ones (in Carrier and Wei, arXiv:cond-mat/0403409), while its gaps are usually too narrow, and its spin splittings have had only one test against measurement (Sakano et al., arXiv:1205.3005)."}, "notes": ["The bands, and so the gap, were made self-consistent with spin–orbit coupling, with no atom moved.", "The crystal has an inversion, which with time reversal keeps every level twofold, so no band's spins are split.", "Coordinates of k are in the reciprocal axes of the conventional cell.", "The remaining notes are on the crystal's structure and ground state.", "The gap in r²SCAN is typically 20 to 30% too narrow, by our tests.", "With spin–orbit coupling a gap in r²SCAN is usually too narrow, so it needn't be nearer the real one than the gap without."], "structure": {"cell": {"a": 6.214, "b": 3.66, "c": 7.248, "beta": 108.41}, "sites": [["Cs", "1a", 0, 0, 0], ["Cs", "1e", 0.5, 0.5, 0], ["Cd", "1f", 0, 0.5, 0.5], ["Th", "1g", 0.5, 0, 0.5], ["O", "2m", 0.2327, 0, 0.6639], ["O", "2n", 0.2994, 0.5, 0.3207]], "relaxed_in": "r²SCAN", "starting_structure": "a calculated one from the Alexandria database"}, "values": {"r²SCAN_gap_without_the_coupling_eV": 2.81, "r²SCAN_gap_with_the_coupling_eV": 2.7, "valence_top_at": "zone-boundary point k = (0.5, 0, 0)", "conduction_bottom_at": "Γ", "valence_spin_splitting_meV": 0, "valence_spin_splitting_coefficient_α_eV_Å": 0, "conduction_spin_splitting_meV": 0, "conduction_spin_splitting_coefficient_α_eV_Å": 0}, "ground_state": {"method": "r²SCAN", "program": "dft", "energy_above_hull_meV_per_atom": 70, "magnetic_order": "none"}, "notes_on_the_results": {"notes": ["Without the coupling, neither edge is a threefold level that lies clear of the other bands, so no split-off energy is given."]}, "run_times": {"this_property": ["r²SCAN+SOC single point with band energies (8 atoms, 60 k-points, with a search for the band edges over many further k-points): 9 s on 16 vCPUs (Intel Xeon)."]}}